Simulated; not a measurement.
{"formula": "Ge7Si9", "space_group": "P1", "property": "spin–orbit splittings at the band edges", "method": {"name": "r²SCAN with spin–orbit coupling", "program": "dft", "known_error": "In our tests on 11 semiconductors with no atom heavier than tellurium, r²SCAN's split-off energies were typically 5% under the measured ones (in Carrier and Wei, arXiv:cond-mat/0403409), while its gaps are usually too narrow, and its spin splittings have had only one test against measurement (Sakano et al., arXiv:1205.3005)."}, "notes": ["The bands, and so the gap, were made self-consistent with spin–orbit coupling, with no atom moved.", "Coordinates of k are in the reciprocal axes of the conventional cell."], "structure": {"cell": {"a": 6.78, "b": 7.827, "c": 13.557, "alpha": 90.01, "beta": 99.57, "gamma": 106.76}, "sites": [["Ge", "1a", 0, 0, 0], ["Ge", "1a", 0.0015, 0.2531, 0.2555], ["Ge", "1a", 0.1215, 0.5346, 0.8435], ["Ge", "1a", 0.1258, 0.2879, 0.0949], ["Ge", "1a", 0.4923, 0.8747, 0.1268], ["Ge", "1a", 0.4906, 0.127, 0.874], ["Ge", "1a", 0.4923, 0.8735, 0.6248], ["Ge", "1a", 0.4969, 0.6277, 0.3798], ["Ge", "1a", 0.6184, 0.1606, 0.2229], ["Ge", "1a", 0.6187, 0.9049, 0.9677], ["Ge", "1a", 0.6229, 0.412, 0.9706], ["Ge", "1a", 0.6242, 0.1624, 0.7174], ["Ge", "1a", 0.6278, 0.6572, 0.2218], ["Ge", "1a", 0.993, 0.5011, 0.5024], ["Si", "1a", 0.003, 0.7542, 0.253], ["Si", "1a", 0.1157, 0.0312, 0.8411], ["Si", "1a", 0.1154, 0.7848, 0.5952], ["Si", "1a", 0.1186, 0.7798, 0.0965], ["Si", "1a", 0.1218, 0.5375, 0.3464], ["Si", "1a", 0.1242, 0.0302, 0.3485], ["Si", "1a", 0.1238, 0.2815, 0.5957], ["Si", "1a", 0.494, 0.1265, 0.3802], ["Si", "1a", 0.494, 0.3795, 0.6253], ["Si", "1a", 0.4971, 0.6265, 0.873], ["Si", "1a", 0.4998, 0.3795, 0.127], ["Si", "1a", 0.6166, 0.4047, 0.4721], ["Si", "1a", 0.621, 0.6556, 0.7192], ["Si", "1a", 0.6255, 0.9124, 0.4704], ["Si", "1a", 0.9918, 0.7533, 0.7489], ["Si", "1a", 0.9965, 0.0027, 0.5023], ["Si", "1a", 0.9983, 0.5058, 0.0015], ["Si", "1a", 0.9989, 0.2509, 0.7496]], "relaxed_in": "r²SCAN", "starting_structure": "a calculated one from the Open Quantum Materials Database"}, "values": {"r²SCAN_gap_without_the_coupling_eV": 0.72, "r²SCAN_gap_with_the_coupling_eV": 0.67, "valence_top_at": "Γ", "conduction_bottom_at": "near k = (0.42, 0, −0.33)", "valence_split_off_energy_eV": 0.16, "valence_spin_splitting_meV": 0, "valence_spin_splitting_coefficient_α_eV_Å": "under 0.05", "conduction_spin_splitting_meV": 1}, "ground_state": {"method": "r²SCAN", "program": "dft", "energy_above_hull_meV_per_atom": 9, "magnetic_order": "none"}, "notes_on_the_results": {"notes": ["Without the coupling, the valence edge at Γ has three levels within 17 meV. With it, the second pair of levels there lies 11 meV lower than the first, and the third 167 meV lower. That fits one threefold level which the crystal field has split, with a split-off energy of 161 meV, though the levels' orbitals weren't examined.", "Without the coupling, the conduction edge isn't a threefold level that lies clear of the other bands, so it gets no split-off energy.", "Spins at the valence edge: the band's two branches lie within 1 meV of each other. Near Γ they have no splitting that is linear in k, or one with a coefficient under 0.05 eV Å. The fit gives about 0.046, which is too small to be resolved here.", "Spins at the conduction edge: the band's two branches lie within 1 meV of each other. The edge lies 0.103 Å⁻¹ from the zone-boundary point k = (0.5, 0, −0.5), where time reversal makes them meet, and 122 meV lower than the band there. That is more than the splitting, so the edge has been moved by something else, and no linear coefficient describes it.", "The remaining notes are on the crystal's structure and ground state.", "At its size, the gap in r²SCAN is typically 20 to 40% too narrow, by our tests, and can be under half the real one."]}, "run_times": {"this_property": ["r²SCAN+SOC single point with band energies (32 atoms, 24 k-points, with a search for the band edges over many further k-points): 3.8 min on 16 vCPUs (AMD EPYC)."]}}